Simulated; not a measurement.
{"material": "amorphous Y₁O₁.₀₉N₀.₂₇ on monolayer WSe₂", "family": "amorphous insulators on monolayer channels", "design": {"channel": "WSe2", "host": "Y", "guest": null, "share": 0.4, "nitrogen": 0.2}, "what": "one periodic stack of amorphous Y₁O₁.₀₉N₀.₂₇ and monolayer WSe₂, with two interfaces", "formula": "W12Y50H8N14O58Se24", "method": "A stack is periodic, with one perfect trigonal prismatic sheet of 12 formula units between the two faces of a film of the insulator. The film was melted and quenched alone by the learned potential PET-MAD, with every mass set to 25 u, and four hydrogens on each face, which extra anions balance (two H₂O in an oxide). Restraints kept it within 21 Å, the anions apart, and each hydrogen on an anion near its face. That potential, with D3's dispersion, laid the sheet on the film and set the stack's height. Then r²SCAN+rVV10 relaxed its atoms for up to about eight steps at Γ, and r²SCAN at one other k-point lined up the sheet and the film's middle by the potentials at their atoms. The insulator's edges are medians over 6 cells of the glass alone, which PET-MAD quenched and r²SCAN relaxed. They are from PBE0 with 1/ε∞ of exact exchange, in one snapshot of PET-MAD's zero-point and 300 K vibrations. The sheet is cut from the 2H crystal, as r²SCAN+rVV10 relaxes that. Its edges are the free sheet's in HSE06, each moved as spin–orbit coupling moves r²SCAN's. The code is our DFT code, but for the crystal, the spin–orbit shifts and the glass's ε∞, which are VASP's.", "check_against_measurements": {"summary": "This method failed its check, against 20 barriers for holes by photoemission on MoS₂ and WS₂ of one or more layers. A change of insulator was 1.31 eV off (root mean square), where 0.5 was allowed and predicting no change gives 1.28. The values were 1.0 eV off, and the worst, one each of TiO₂ and ZnO, 2.5 eV. Three changes of channel on silica were 0.95 eV off, against 0.57. Six conduction edges by internal photoemission were from 0.4 eV too low to 1.4 eV too high. These figures are from before hydrogen was tethered to the anions in the melt. The channel's gap, which the barrier for electrons subtracts, is unchecked, as are the density, the permittivity and the bonds.", "properties": {}}, "caveats": ["The barriers rest on the dipoles of the film's faces, which the potential and the assumed amount of hydrogen set, and the standard errors leave that out. The potential feels no long-range field, and nothing keeps a film unpolarised. So a stack's barriers are for the film's middle, between faces whose own can differ by 2 eV. An insulator that is grown on a sheet may meet it quite differently, and its screening of the sheet's gap isn't included.", "A stack has a gap if r²SCAN gives it over 0.3 eV at its one k-point. The others are averaged in, and the mean is unsound if they are the majority.", "By our own rule, a cell is partly crystallised if its cations' strongest Bragg peak is over half a perfect crystal's. Glassy ones have 0.15 to 0.4 of it, and some lie between.", "The hybrid's gaps of these glasses can miss those of real films by about 2 eV either way. Silica's is 9.9 eV against a measured 8.9 (Afanas'ev and Stesmans, 2000).", "The quick quench leaves defects in some films, such as molecules of water, or silicon with under four anions."], "this_stack": {"electron_barrier_ev": 1.755, "hole_barrier_ev": 0.282, "r2scan_gap_at_one_k_point_ev": 1.215}, "mean_of_all_stacks": {"electron_barrier_ev": 2.386, "hole_barrier_ev": -0.349, "percent_with_a_gap": 56.25}, "partly_crystallised": false, "strongest_bragg_peak_of_the_cations": 0.315, "closest_pair_across_without_hydrogen": {"atoms": "Se–N", "angstrom": 3.04}, "hydrogens_on_no_anion": 0, "oxygens_with_two_or_more_hydrogens": 0, "quench_ps": 15.3, "structure_from_learned_potential": {"lattice_angstrom": [[11.424, 0.0, 0.0], [-5.712, 9.894, 0.0], [0.0, 0.0, 25.018]], "sites_fractional": [["W", 0.188, 0.6833, 0.0621], ["Se", 0.8577, 0.3482, 0.9944], ["Se", 0.8525, 0.3468, 0.1286], ["W", 0.3554, 0.0137, 0.0599], ["Se", 0.0213, 0.6818, 0.9951], ["Se", 0.0199, 0.6794, 0.1281], ["W", 0.1901, 0.1819, 0.0623], ["Se", 0.8547, 0.8482, 0.9961], ["Se", 0.8551, 0.8471, 0.1289], ["W", 0.356, 0.5153, 0.0635], ["Se", 0.0193, 0.1785, 0.9982], ["Se", 0.0232, 0.1816, 0.129], ["W", 0.5218, 0.8485, 0.0626], ["Se", 0.1902, 0.5171, 0.9977], ["Se", 0.1886, 0.5174, 0.1289], ["W", 0.5219, 0.3481, 0.0604], ["Se", 0.1874, 0.0148, 0.9945], ["Se", 0.192, 0.0158, 0.1272], ["W", 0.6894, 0.6811, 0.0629], ["Se", 0.3537, 0.3497, 0.9951], ["Se", 0.3574, 0.3476, 0.1285], ["W", 0.8529, 0.0128, 0.0634], ["Se", 0.5236, 0.6812, 0.9979], ["Se", 0.5223, 0.682, 0.1296], ["W", 0.69, 0.1805, 0.0605], ["Se", 0.3555, 0.8458, 0.9943], ["Se", 0.3542, 0.8496, 0.1285], ["W", 0.8545, 0.5135, 0.0614], ["Se", 0.5229, 0.1812, 0.9936], ["Se", 0.5231, 0.1801, 0.1246], ["W", 0.0221, 0.848, 0.062], ["Se", 0.689, 0.516, 0.9948], ["Se", 0.6871, 0.5119, 0.1276], ["W", 0.0212, 0.3488, 0.0632], ["Se", 0.6886, 0.0118, 0.9951], ["Se", 0.6871, 0.0151, 0.1291], ["Y", 0.9761, 0.4273, 0.3685], ["Y", 0.3223, 0.0809, 0.8263], ["O", 0.3255, 0.1031, 0.5215], ["Y", 0.9662, 0.7487, 0.4168], ["Y", 0.3333, 0.4728, 0.4066], ["Y", 0.3, 0.6002, 0.2722], ["O", 0.6399, 0.4481, 0.7055], ["O", 0.7327, 0.5342, 0.2623], ["O", 0.1697, 0.4846, 0.6658], ["O", 0.9516, 0.6934, 0.7588], ["O", 0.8978, 0.8002, 0.4954], ["N", 0.3261, 0.6729, 0.4248], ["O", 0.1937, 0.9445, 0.3318], ["O", 0.4606, 0.9979, 0.8383], ["O", 0.7016, 0.5378, 0.5617], ["Y", 0.6891, 0.1249, 0.8058], ["Y", 0.115, 0.8118, 0.7035], ["O", 0.2264, 0.4061, 0.2346], ["O", 0.0918, 0.9302, 0.5779], ["Y", 0.7139, 0.1836, 0.6391], ["O", 0.4955, 0.8957, 0.347], ["Y", 0.0426, 0.2688, 0.279], ["N", 0.1823, 0.4726, 0.7828], ["O", 0.8077, 0.792, 0.6346], ["O", 0.4512, 0.7897, 0.7653], ["Y", 0.471, 0.7762, 0.5818], ["Y", 0.9182, 0.7248, 0.5769], ["O", 0.9201, 0.2082, 0.7946], ["O", 0.7251, 0.3409, 0.3539], ["Y", 0.096, 0.0216, 0.4993], ["Y", 0.3057, 0.9714, 0.5962], ["Y", 0.4886, 0.3118, 0.5431], ["Y", 0.9898, 0.6563, 0.2817], ["Y", 0.9079, 0.0045, 0.8193], ["O", 0.1859, 0.2693, 0.4402], ["O", 0.3986, 0.2969, 0.8478], ["Y", 0.2493, 0.1367, 0.378], ["Y", 0.0758, 0.0837, 0.6338], ["O", 0.972, 0.6334, 0.6518], ["Y", 0.6567, 0.6424, 0.328], ["O", 0.638, 0.973, 0.6062], ["Y", 0.3549, 0.5986, 0.7242], ["O", 0.7809, 0.8767, 0.7565], ["O", 0.6647, 0.1128, 0.2783], ["O", 0.9974, 0.5989, 0.5409], ["O", 0.4383, 0.3865, 0.3532], ["N", 0.1085, 0.3355, 0.89], ["O", 0.6028, 0.7911, 0.5133], ["Y", 0.844, 0.4989, 0.7232], ["Y", 0.3584, 0.3342, 0.2695], ["Y", 0.6411, 0.9082, 0.2809], ["Y", 0.9892, 0.9468, 0.3051], ["O", 0.099, 0.6491, 0.8607], ["Y", 0.2847, 0.4263, 0.613], ["O", 0.9148, 0.1064, 0.668], ["O", 0.6103, 0.2628, 0.4895], ["O", 0.0959, 0.9879, 0.8327], ["O", 0.7543, 0.8893, 0.3488], ["Y", 0.8295, 0.4151, 0.5023], ["O", 0.4802, 0.4293, 0.4773], ["O", 0.0342, 0.9824, 0.4065], ["O", 0.9401, 0.4364, 0.2757], ["Y", 0.2749, 0.9687, 0.2533], ["N", 0.453, 0.2057, 0.2487], ["O", 0.8108, 0.7746, 0.8521], ["Y", 0.0721, 0.3091, 0.5065], ["Y", 0.4474, 0.0425, 0.4741], ["Y", 0.193, 0.6671, 0.4908], ["N", 0.1632, 0.172, 0.3026], ["N", 0.459, 0.178, 0.7567], ["N", 0.4726, 0.6388, 0.6439], ["Y", 0.8825, 0.0565, 0.4069], ["Y", 0.9938, 0.7665, 0.8381], ["Y", 0.6212, 0.7558, 0.8208], ["O", 0.5788, 0.6378, 0.4079], ["N", 0.4221, 0.6568, 0.8724], ["O", 0.0032, 0.4307, 0.4565], ["N", 0.6704, 0.0349, 0.4446], ["Y", 0.6288, 0.578, 0.6421], ["Y", 0.5477, 0.8096, 0.4198], ["Y", 0.4334, 0.9614, 0.7286], ["O", 0.8764, 0.0272, 0.2514], ["Y", 0.272, 0.813, 0.3686], ["O", 0.2369, 0.8676, 0.7757], ["O", 0.4999, 0.1564, 0.6227], ["O", 0.2365, 0.7573, 0.2758], ["N", 0.0515, 0.8597, 0.2375], ["O", 0.2034, 0.5124, 0.5507], ["O", 0.8862, 0.3551, 0.6823], ["Y", 0.6679, 0.6368, 0.4887], ["O", 0.6547, 0.0627, 0.7185], ["O", 0.9048, 0.2099, 0.3539], ["O", 0.1569, 0.2235, 0.5664], ["O", 0.7784, 0.5434, 0.4418], ["O", 0.1818, 0.8393, 0.448], ["N", 0.5207, 0.6774, 0.2768], ["Y", 0.3194, 0.4405, 0.8429], ["Y", 0.747, 0.0394, 0.5266], ["N", 0.4442, 0.1263, 0.397], ["O", 0.2175, 0.0242, 0.6712], ["Y", 0.3984, 0.2332, 0.6823], ["O", 0.3541, 0.853, 0.5373], ["Y", 0.0423, 0.3026, 0.7193], ["Y", 0.7075, 0.3156, 0.2661], ["O", 0.212, 0.2685, 0.6823], ["O", 0.9378, 0.0845, 0.4945], ["Y", 0.5653, 0.3858, 0.7917], ["O", 0.8818, 0.7342, 0.335], ["O", 0.1811, 0.4551, 0.3387], ["N", 0.7773, 0.3818, 0.81], ["O", 0.4503, 0.3837, 0.6166], ["O", 0.052, 0.6454, 0.3648], ["O", 0.3065, 0.8357, 0.6607], ["O", 0.4855, 0.5393, 0.778], ["Y", 0.7337, 0.9144, 0.6806], ["Y", 0.0201, 0.4862, 0.6118], ["Y", 0.3206, 0.7707, 0.8374], ["Y", 0.0162, 0.4335, 0.837], ["N", 0.8587, 0.2774, 0.5632], ["Y", 0.5792, 0.36, 0.4108], ["O", 0.7149, 0.9741, 0.847], ["Y", 0.6297, 0.116, 0.3659], ["H", 0.7102, 0.5548, 0.2276], ["H", 0.0078, 0.8532, 0.2015], ["H", 0.8923, 0.0178, 0.2142], ["H", 0.4626, 0.2139, 0.2078], ["H", 0.0576, 0.2328, 0.8891], ["H", 0.7802, 0.4235, 0.8469], ["H", 0.4385, 0.6744, 0.9124], ["H", 0.1225, 0.3583, 0.9295]]}, "structure_after_r2scan": {"lattice_angstrom": [[11.424, 0.0, 0.0], [-5.712, 9.894, 0.0], [0.0, 0.0, 25.018]], "sites_fractional": [["W", 0.2393, 0.7163, 0.0619], ["Se", 0.9084, 0.3822, 0.9947], ["Se", 0.9043, 0.3815, 0.1286], ["W", 0.4066, 0.0488, 0.0616], ["Se", 0.0731, 0.7165, 0.9945], ["Se", 0.0714, 0.7135, 0.1283], ["W", 0.2408, 0.2151, 0.0639], ["Se", 0.9064, 0.8828, 0.9943], ["Se", 0.9026, 0.8802, 0.127], ["W", 0.4065, 0.549, 0.0631], ["Se", 0.0737, 0.2129, 0.9983], ["Se", 0.071, 0.2137, 0.13], ["W", 0.5726, 0.8817, 0.0613], ["Se", 0.2401, 0.5495, 0.9967], ["Se", 0.2403, 0.5517, 0.1298], ["W", 0.5721, 0.3825, 0.0609], ["Se", 0.2397, 0.0498, 0.9955], ["Se", 0.2398, 0.0462, 0.1295], ["W", 0.7384, 0.7149, 0.0605], ["Se", 0.4033, 0.3817, 0.9954], ["Se", 0.4088, 0.3829, 0.13], ["W", 0.9039, 0.0475, 0.0622], ["Se", 0.5717, 0.7143, 0.9948], ["Se", 0.5745, 0.7166, 0.1288], ["W", 0.7404, 0.2152, 0.0606], ["Se", 0.4057, 0.882, 0.9945], ["Se", 0.4065, 0.8824, 0.1288], ["W", 0.9062, 0.5482, 0.0609], ["Se", 0.5724, 0.2153, 0.994], ["Se", 0.576, 0.2177, 0.1266], ["W", 0.0725, 0.8817, 0.0619], ["Se", 0.7392, 0.5484, 0.9936], ["Se", 0.7396, 0.5491, 0.127], ["W", 0.0732, 0.3823, 0.0634], ["Se", 0.7393, 0.0476, 0.994], ["Se", 0.7372, 0.0488, 0.1284], ["Y", 0.9666, 0.4132, 0.3679], ["Y", 0.3021, 0.0721, 0.8254], ["O", 0.3092, 0.0903, 0.5229], ["Y", 0.9548, 0.7374, 0.4158], ["Y", 0.3281, 0.4661, 0.4054], ["Y", 0.2938, 0.5915, 0.2694], ["O", 0.6173, 0.4358, 0.7055], ["O", 0.7171, 0.5181, 0.2618], ["O", 0.1509, 0.4704, 0.6657], ["O", 0.9333, 0.6789, 0.7594], ["O", 0.8858, 0.7897, 0.4946], ["N", 0.3136, 0.6605, 0.4268], ["O", 0.1702, 0.9217, 0.3357], ["O", 0.4378, 0.9921, 0.8446], ["O", 0.683, 0.53, 0.5598], ["Y", 0.6665, 0.1163, 0.8067], ["Y", 0.0955, 0.7989, 0.7038], ["O", 0.2273, 0.396, 0.2324], ["O", 0.074, 0.9177, 0.5788], ["Y", 0.7023, 0.1679, 0.6416], ["O", 0.4814, 0.882, 0.347], ["Y", 0.0463, 0.2599, 0.2793], ["N", 0.1643, 0.4693, 0.7811], ["O", 0.7912, 0.7787, 0.636], ["O", 0.4349, 0.7874, 0.7648], ["Y", 0.4609, 0.7653, 0.5796], ["Y", 0.9006, 0.7122, 0.5774], ["O", 0.9019, 0.2018, 0.7959], ["O", 0.7178, 0.3271, 0.3546], ["Y", 0.079, 0.0078, 0.5], ["Y", 0.2869, 0.9556, 0.5972], ["Y", 0.4617, 0.3058, 0.5378], ["Y", 0.9801, 0.6466, 0.2823], ["Y", 0.8882, 0.9996, 0.8211], ["O", 0.1755, 0.261, 0.4386], ["O", 0.374, 0.2895, 0.8468], ["Y", 0.2322, 0.1218, 0.3792], ["Y", 0.0608, 0.0741, 0.634], ["O", 0.9494, 0.6191, 0.6516], ["Y", 0.6414, 0.6283, 0.3268], ["O", 0.6267, 0.9591, 0.6066], ["Y", 0.3373, 0.5962, 0.723], ["O", 0.7665, 0.8698, 0.7582], ["O", 0.6513, 0.1022, 0.2775], ["O", 0.9807, 0.587, 0.5408], ["O", 0.4459, 0.3944, 0.3488], ["N", 0.0921, 0.3467, 0.8911], ["O", 0.5941, 0.7834, 0.5121], ["Y", 0.8222, 0.4863, 0.7227], ["Y", 0.3601, 0.3224, 0.2664], ["Y", 0.6348, 0.9025, 0.2815], ["Y", 0.9726, 0.9339, 0.3065], ["O", 0.0819, 0.6471, 0.8609], ["Y", 0.2681, 0.4148, 0.6141], ["O", 0.8973, 0.0957, 0.6675], ["O", 0.5905, 0.2551, 0.4907], ["O", 0.0737, 0.978, 0.8322], ["O", 0.7487, 0.8858, 0.3477], ["Y", 0.8133, 0.4025, 0.5021], ["O", 0.4651, 0.4234, 0.4715], ["O", 0.0182, 0.9717, 0.4064], ["O", 0.9313, 0.4283, 0.2745], ["Y", 0.2576, 0.9605, 0.2583], ["N", 0.4435, 0.1872, 0.2464], ["O", 0.7899, 0.7664, 0.8548], ["Y", 0.0615, 0.3002, 0.5054], ["Y", 0.432, 0.0331, 0.4749], ["Y", 0.178, 0.6555, 0.4921], ["N", 0.1659, 0.1579, 0.2998], ["N", 0.4448, 0.1703, 0.7581], ["N", 0.4554, 0.6261, 0.6429], ["Y", 0.8691, 0.0482, 0.4074], ["Y", 0.9716, 0.7581, 0.8376], ["Y", 0.6021, 0.7488, 0.8212], ["O", 0.5707, 0.6361, 0.4068], ["N", 0.4038, 0.6504, 0.8735], ["O", 0.9869, 0.4168, 0.4561], ["N", 0.6569, 0.0302, 0.4446], ["Y", 0.6108, 0.5647, 0.6408], ["Y", 0.5347, 0.801, 0.4216], ["Y", 0.4164, 0.9587, 0.7232], ["O", 0.8729, 0.0238, 0.2503], ["Y", 0.2572, 0.7928, 0.3694], ["O", 0.2238, 0.8646, 0.7744], ["O", 0.4778, 0.1202, 0.6346], ["O", 0.2252, 0.7469, 0.2756], ["N", 0.0372, 0.8473, 0.2375], ["O", 0.1864, 0.4995, 0.5512], ["O", 0.87, 0.3445, 0.6833], ["Y", 0.6595, 0.6307, 0.4864], ["O", 0.6389, 0.0511, 0.7201], ["O", 0.91, 0.201, 0.3515], ["O", 0.1458, 0.2133, 0.5659], ["O", 0.766, 0.5331, 0.4409], ["O", 0.1696, 0.8273, 0.4482], ["N", 0.5145, 0.6726, 0.2739], ["Y", 0.2997, 0.4372, 0.8414], ["Y", 0.7353, 0.0342, 0.5271], ["N", 0.4298, 0.1183, 0.3971], ["O", 0.2009, 0.012, 0.6721], ["Y", 0.3846, 0.2226, 0.6826], ["O", 0.3424, 0.8434, 0.5376], ["Y", 0.0259, 0.2927, 0.7197], ["Y", 0.703, 0.3078, 0.2674], ["O", 0.1949, 0.2562, 0.6823], ["O", 0.9246, 0.0748, 0.495], ["Y", 0.5444, 0.3782, 0.7923], ["O", 0.8674, 0.7213, 0.3347], ["O", 0.1772, 0.4489, 0.3363], ["N", 0.7561, 0.374, 0.8098], ["O", 0.4338, 0.3677, 0.6153], ["O", 0.0387, 0.6303, 0.365], ["O", 0.2791, 0.814, 0.661], ["O", 0.4661, 0.5357, 0.7781], ["Y", 0.7184, 0.9012, 0.6814], ["Y", 0.0028, 0.4744, 0.612], ["Y", 0.3052, 0.7695, 0.8362], ["Y", 0.9977, 0.4332, 0.834], ["N", 0.8437, 0.2659, 0.5632], ["Y", 0.5702, 0.3511, 0.4092], ["O", 0.6932, 0.9659, 0.8478], ["Y", 0.6068, 0.1006, 0.3653], ["H", 0.6989, 0.5459, 0.2278], ["H", 0.9957, 0.8564, 0.203], ["H", 0.89, 0.0127, 0.2133], ["H", 0.4904, 0.16, 0.2176], ["H", 0.036, 0.2451, 0.896], ["H", 0.7627, 0.419, 0.8464], ["H", 0.4254, 0.6778, 0.9126], ["H", 0.1107, 0.385, 0.9287]]}, "definitions": "The barrier for holes is the channel's valence edge less the insulator's, and that for electrons is the insulator's conduction edge less the channel's. By our own rule, the glass's valence edge passes over one filled level for every 20 anions, which in oxides usually puts it 0.2 to 0.7 eV under the highest, and with nitrogen can put it further. Its conduction edge passes over up to as many empty levels that are spread over fewer than ten atoms.", "run_times": ["r²SCAN and HSE06 on the channel in our DFT code, 2 runs (3 to 12 atoms): 24 to 45 s each on 16 vCPUs (AMD EPYC, Intel Xeon).", "melt, quench and vibrations of the glass with PET-MAD, 6 runs (97 atoms): 2,168 to 2,797 s each on 4 vCPUs (AMD EPYC).", "r²SCAN relaxation of the glass in our DFT code, 6 runs (97 atoms): 116 to 589 s each on 16 vCPUs (AMD EPYC, Intel Xeon).", "levels of the glass in our DFT code, once with HSE06 and twice with dielectric-dependent PBE0, 6 runs (97 atoms): 223 to 347 s each on 16 vCPUs (AMD EPYC).", "melt and quench of the film with PET-MAD, 16 runs (130 atoms): 1,766 to 2,475 s each on 4 vCPUs (AMD EPYC).", "relaxation of the sheet on the film with PET-MAD and D3, 16 runs (166 atoms): 445 to 884 s each on 4 vCPUs (AMD EPYC).", "r²SCAN+rVV10 relaxation of the stack in our DFT code, 16 runs (166 atoms): 114 to 439 s each on 16 vCPUs (AMD EPYC, Intel Xeon)."]}